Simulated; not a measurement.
{"formula": "Sr2CrF8", "space_group": "C2/m", "property": "effective masses", "method": {"name": "r²SCAN+U without spin–orbit coupling or phonons, as the bare bands' conductivity masses, averaged over each edge's carriers at 300 K", "program": "The DFT code and BoltzTraP2 26.3.1"}, "notes": ["A carrier's mass is the harmonic mean over directions.", "The distance to the next band is the least at one k-point, among the states within 0.1 eV of the edge.", "A density-of-states mass is that of one band with both spins which would hold as many carriers.", "The moments are held in their order, which a real crystal may have lost at 300 K. Another order, even of nearly the same energy, can halve or double a heavy mass.", "Values are capped at 50 mₑ. A heavier mass is only rough, and the interpolation's noise can make it far too light.", "These masses can depend strongly on the U, and with the same U two codes differed by a quarter in one of our tests. Real carriers in such a crystal may hop as small polarons, which are left out.", "Coordinates of k are in the reciprocal axes of the conventional cell.", "The remaining notes are on the crystal's structure and ground state.", "In our tests on five chlorides and bromides, the gap in r²SCAN with a U was up to 1.5 eV too narrow. We have tested no fluoride, whose gap may be several eV too narrow.", "r²SCAN+U can choose the wrong magnetic order, or give one to a crystal that really has none."], "caution": "Some of these results are doubtful; see the notes after them.", "values": {"electron_mass_mₑ": 17, "electron_masses_by_direction_mₑ": {"along c": 5.8, "normal to the bc plane": "over 50", "along b": "over 50"}, "electron_density_of_states_mass_mₑ": 13, "effective_density_of_conduction_states_at_300_K_per_cm3": 1.2e+21, "conduction_bottom_at": "near k = (0, 0.57, 0)", "distance_to_the_next_conduction_band_of_its_spin_eV": 2.69, "distance_to_the_conduction_bottom_of_the_other_spin_eV": 1.64, "hole_mass_mₑ": 14, "hole_masses_by_direction_mₑ": {"along c": 4.9, "along b": "over 50", "normal to the bc plane": "over 50"}, "hole_density_of_states_mass_mₑ": 9.9, "effective_density_of_valence_states_at_300_K_per_cm3": 7.8e+20, "valence_top_at": "zone-boundary point k = (1, 0, 0)", "distance_to_the_next_valence_band_of_its_spin_eV": 0.27, "distance_to_the_valence_top_of_the_other_spin_eV": 0.66}, "structure": {"cell": {"a": 9.916, "b": 7.504, "c": 4.685, "beta": 110.28}, "sites": [["Sr", "4i", 0.3366, 0, 0.6396], ["Cr", "2a", 0, 0, 0], ["F", "4i", 0.1114, 0, 0.7732], ["F", "4i", 0.4062, 0, 0.1901], ["F", "8j", 0.12, 0.171, 0.2487]], "relaxed_in": "r²SCAN+U (U = 1 eV on Cr)", "starting_structure": "a calculated one from the Alexandria database"}, "ground_state": {"method": "r²SCAN+U", "program": "dft", "energy_above_hull_meV_per_atom": 17, "magnetic_order": "ferromagnetic", "kind_of_order_is_decided_in_this_method": false}, "notes_on_the_results": {"notes": ["The conduction band comes within 0.02 eV of its bottom at the zone-boundary point k = (1, 0, 0) too.", "Electrons, whose edge lies at a point near k = (0, 0.57, 0): 5.85 mₑ along c, 530 normal to the bc plane and 770 along b, with a harmonic mean of 17.2. Their band comes within 0.02 eV of that edge at the zone-boundary point k = (1, 0, 0), where the gap counts as direct. Their density-of-states mass, that of one band with both spins which would hold as many carriers as all their valleys do, is 13.5 mₑ. At the edge's own wavevector, the next band of its spin lies 2.84 eV higher. Among the states within 0.1 eV of the edge, that vertical distance falls to about 2.69 eV. The other spin's edge lies about 1.64 eV higher.", "Holes, whose edge lies at the zone-boundary point k = (1, 0, 0): 4.89 mₑ along c, 130 along b and 230 normal to the bc plane, with a harmonic mean of 13.9. Their density-of-states mass, that of one band with both spins which would hold as many carriers as all their valleys do, is 9.92 mₑ. At the edge's own wavevector, the next band of its spin lies 0.50 eV lower. Among the states within 0.1 eV of the edge, that vertical distance falls to about 0.27 eV. The other spin's edge lies about 0.66 eV lower.", "HSE06 puts the conduction bottom at zone-boundary point k = (0, 0, 0.5), so the electrons' masses may differ from these.", "HSE06 puts the valence top at zone-boundary point k = (0.5, 0.5, −0.5), so the holes' masses may differ from these.", "The gap of these bands, 1.02 eV, is well under HSE06's, 3.01, but HSE06 can overstate the gaps of such compounds, so either may be the nearer.", "The remaining notes are on the crystal's structure and ground state.", "The magnetic order is undecided, since the lowest states are too close to rank with confidence.", "The gap depends on the order: in r²SCAN+U and on the same k-points, another state, with opposed spins and no net moment, has a gap that is 0.14 eV wider."], "on_the_method": {"known_error": "We have no test on magnets or on bands as narrow as its electrons' and holes', whose masses depend strongly on the functional and the U, and whose real carriers often hop as small polarons."}}, "run_times": {"this_property": ["r²SCAN+U single point with band energies, 5 runs (11 atoms, 256 k-points, spin-polarised): from 10 s (bands at 1 k-point) to 24 s (bands at 320 k-points) on 16 vCPUs, summing to 90 s.", "BoltzTraP2, band interpolation and Boltzmann transport (11 atoms, 3 bands, 242 irreducible k-points): 4 s on 4 vCPUs (AMD EPYC).", "Together these used 24 vCPU-minutes."]}}